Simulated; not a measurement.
{"formula": "Si2C2H3Cl5", "space_group": "P-1", "property": "effective masses", "method": {"name": "r²SCAN+rVV10 without spin–orbit coupling or phonons, as the bare bands' conductivity masses, averaged over each edge's carriers at 300 K", "program": "The DFT code and BoltzTraP2 26.3.1", "known_error": "We have no test on crystals of molecules, whose masses depend strongly on the functional, and whose real carriers often hop as small polarons."}, "notes": ["A carrier's mass is the harmonic mean over directions.", "The distance to the next band is the least at one k-point, among the states within 0.1 eV of the edge.", "Coordinates of k are in the reciprocal axes of the conventional cell.", "The remaining notes are on the crystal's structure and ground state.", "In a crystal of molecules, the gap in r²SCAN+rVV10 was typically 35 to 45% narrower than by G₀W₀ in our tests."], "structure": {"cell": {"a": 6.124, "b": 8.277, "c": 8.92, "alpha": 90.12, "beta": 82.17, "gamma": 79.84}, "sites": [["Si", "2i", 0.0038, 0.4536, 0.1833], ["Si", "2i", 0.1899, 0.163, 0.7389], ["C", "2i", 0.0195, 0.2983, 0.0288], ["C", "2i", 0.1408, 0.3416, 0.8731], ["H", "2i", 0.1029, 0.1807, 0.0677], ["H", "2i", 0.152, 0.7171, 0.9812], ["H", "2i", 0.3108, 0.3611, 0.8859], ["Cl", "2i", 0.1036, 0.9054, 0.2947], ["Cl", "2i", 0.1532, 0.6271, 0.6228], ["Cl", "2i", 0.3282, 0.4695, 0.2107], ["Cl", "2i", 0.363, 0.2079, 0.5379], ["Cl", "2i", 0.3746, 0.9686, 0.833]], "relaxed_in": "r²SCAN+rVV10", "starting_structure": "a measured one from the Crystallography Open Database"}, "values": {"electron_mass_mₑ": 1.1, "electron_masses_by_direction_mₑ": {"at 21° from [1−11]": 0.79, "at 21° from [110]": 1.3, "at 19° from [011]": 1.7}, "electron_density_of_states_mass_mₑ": 1.2, "effective_density_of_conduction_states_at_300_K_per_cm3": 3.1e+19, "conduction_bottom_at": "Γ", "distance_to_the_next_conduction_band_eV": 0.25, "hole_mass_mₑ": 3.0, "hole_masses_by_direction_mₑ": {"at 18° from the normal to the ac plane": 1.4, "at 20° from c": 6.3, "at 22° from a": 8.8}, "hole_density_of_states_mass_mₑ": 3.4, "effective_density_of_valence_states_at_300_K_per_cm3": 1.6e+20, "valence_top_at": "zone-boundary point k = (0, 0, 0.5)", "distance_to_the_next_valence_band_eV": 0.78}, "ground_state": {"method": "r²SCAN+rVV10", "program": "dft", "energy_above_hull_meV_per_atom": 32, "magnetic_order": "none"}, "run_times": {"this_property": ["r²SCAN+rVV10 single point with band energies, 5 runs (24 atoms, 24 k-points): from 11 s (bands at 71 k-points) to 28 s (bands at 301 k-points) on 16 vCPUs, summing to 94 s.", "BoltzTraP2, band interpolation and Boltzmann transport (24 atoms, 4 bands, 603 irreducible k-points): 7 s on 4 vCPUs (AMD EPYC).", "Together these used 26 vCPU-minutes."]}}